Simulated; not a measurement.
{"material": "amorphous SiO₂/largely crystalline HfO₂ with an oxide layer of 75% Ca and 25% Zr", "family": "dipole layers between amorphous silica and largely crystalline hafnia", "design": {"dopant": "Ca", "codopant": "Zr", "share": 25}, "added_cations_1e14_per_cm2": {"Ca": 5.44, "Zr": 1.81}, "method": "Learned potentials made this structure. NEP89 quenched the two films, and PET-MAD relaxed them, and then, with every mass set to 25 u, melted the middle of the stack at 5000 K, held it at 3200 K for 4.5 ps, cooled it to 1400 K in 9 ps and then to 100 K, and relaxed it. r²SCAN at 500 eV (PAW, Γ point, dipole correction) then relaxed it for up to 12 steps, towards 0.12 eV/Å. Atoms tagged 0 stayed where the potentials put them, and those tagged 2 moved as one body. The undoped stacks' and crystalline oxides' values were calculated beforehand in the DFT code, with the same PAW files. A threshold shift is the vacuum step of a blank, which is the same stack with a layer of HfO₂, less this stack's.", "check_against_measurements": "This method missed its check: for six elements, differences between mean shifts were 0.32 V off, where 0.25 was allowed and predicting no change gives 0.44. That supports a large change's direction, and not its size. The other quantities are unchecked. No measured shift was compared for Ca. No measured shift was compared for Zr.", "limits": "There is no silicon channel, gate metal or fixed charge, and the layer was put at the interface by hand. The potentials have no explicit long-range electrostatics. PET-MAD's energies favour large dipoles more than r²SCAN's do, so it probably exaggerates differences between layers. The slab's free faces can set its gap. The melt's height is fixed by an assumed volume for each oxide, which the added thickness mostly repeats.", "note": "This is one small glass. Its step scatters from glass to glass by 0.6 to 1.2 V, depending on the layer, so only the mean of many is a prediction. A state's shares are as the DFT code divides it among the atoms, and another division would give other shares.", "zero_of_the_shifts": "The blank only adds HfO₂ to HfO₂, which should shift nothing, yet its vacuum step lies 0.26 ± 0.05 V from that of the stack with no layer, for an unknown cause. So the zero of these shifts is unsure by about that much, and those from the blank were mostly more negative than the measured ones.", "threshold_shift_of_all_cells_V": {"mean": -0.646, "standard_error": 0.07, "cells": 127, "mean_from_the_stack_with_no_layer": -0.382}, "r2SCAN": {"vacuum_step_hafnia_less_silica_eV": -0.827, "slab_gap_eV": 4.221, "highest_filled_state_shares": {"O": 0.93, "Si": 0.04, "Hf": 0.0, "Ca": 0.01, "Zr": 0.02}, "lowest_empty_state_shares": {"O": 0.42, "Si": 0.0, "Hf": 0.57, "Ca": 0.01, "Zr": 0.0}, "threshold_shift_V": -0.781, "largest_force_left_eV_per_angstrom": 0.069, "dopants": {"Ca": {"effective_coordination_number": 4.63, "oxygen_bond_angstrom": 2.32, "share_of_its_oxygens_on_Si": 0.5, "share_of_its_oxygens_on_Hf": 0.54}, "Zr": {"effective_coordination_number": 4.55, "oxygen_bond_angstrom": 2.028, "share_of_its_oxygens_on_Si": 0.33, "share_of_its_oxygens_on_Hf": 0.44}}, "Si_O_Si_bridges": 43, "oxygens_on_one_Si": 10, "O_O_bonds": 0}, "structure_from_the_learned_potentials": {"cell_angstrom": [10.5, 10.5, 29.0], "elements": "O O O Si O Si O Si O O O Si Si O Si O Si O O Si O O O Si Si O O O Si Si O Si O Si O Si O Si O Si O O Si O Si O O O O Si O O O O O O O O O O Si O Si O Si O O O O O Si O Hf Hf O Hf O O O O O O Hf O Hf Hf O Hf O Hf O O O O O Hf Hf Hf O O Hf O Hf O O O O Hf Hf O O O Hf O O O Hf O O Hf O O O Hf O O O O O O Hf O Hf O O O Hf O O Hf O O Hf O Ca O O O Ca O Ca O Zr O O O Ca O Ca Ca Zr O", "tags": "111010011010001111101001000000111001010101100100101101010011110010001110222112122122121111221112111212121121212122121122212221212111212212121221111111111111111111", "positions_angstrom": [[2.318, 6.021, 10.043], [4.943, 1.239, 12.678], [4.67, 0.337, 10.028], [3.048, 6.274, 8.623], [5.515, 5.777, 10.23], [3.704, 4.766, 6.157], [3.866, 1.414, 7.668], [4.893, 0.064, 11.637], [0.96, 1.438, 9.484], [5.513, 8.206, 5.543], [7.646, 2.714, 12.279], [8.765, 9.824, 6.475], [5.03, 0.634, 8.484], [2.208, 0.648, 5.719], [2.214, 9.613, 11.905], [6.379, 9.82, 11.884], [5.639, 7.084, 9.199], [8.396, 8.138, 11.968], [8.499, 1.664, 9.982], [8.962, 6.721, 6.666], [1.874, 6.597, 14.716], [8.94, 5.704, 7.946], [10.147, 10.12, 5.631], [1.09, 6.975, 13.421], [7.987, 1.631, 8.462], [7.657, 6.452, 5.696], [0.04, 3.918, 9.103], [5.44, 9.821, 7.593], [5.764, 9.775, 5.986], [8.961, 4.293, 8.743], [3.814, 9.401, 12.016], [6.815, 8.295, 11.568], [1.902, 9.62, 10.294], [3.611, 1.467, 6.067], [2.461, 5.691, 5.554], [5.316, 5.734, 11.898], [8.666, 0.412, 7.665], [0.718, 2.881, 10.193], [1.766, 6.825, 7.801], [0.767, 10.305, 9.294], [6.324, 6.992, 7.74], [8.26, 4.302, 10.197], [6.177, 4.098, 14.423], [6.371, 1.542, 8.535], [6.106, 6.777, 6.134], [9.573, 10.187, 13.346], [8.414, 3.063, 7.813], [5.112, 5.533, 5.731], [9.952, 9.548, 9.744], [1.471, 6.856, 6.192], [6.601, 8.119, 9.971], [1.757, 0.37, 12.76], [4.819, 0.511, 5.391], [1.097, 5.727, 12.288], [8.879, 8.308, 7.071], [6.104, 4.769, 12.919], [3.632, 4.993, 7.778], [3.628, 3.132, 5.745], [3.736, 5.348, 12.123], [2.051, 3.588, 10.851], [9.054, 8.694, 13.434], [5.841, 7.229, 12.311], [1.202, 9.896, 6.137], [1.726, 8.403, 5.658], [8.576, 2.893, 11.075], [1.096, 9.805, 7.742], [4.09, 7.516, 8.821], [7.354, 10.024, 5.659], [9.601, 5.674, 17.723], [4.759, 4.217, 15.165], [2.317, 5.099, 11.385], [10.402, 6.494, 5.925], [4.083, 9.403, 23.175], [9.34, 9.398, 23.187], [5.229, 0.65, 23.609], [2.712, 9.4, 19.512], [1.657, 4.169, 19.953], [0.303, 2.398, 21.791], [0.534, 0.555, 15.961], [5.555, 5.902, 21.79], [5.226, 4.153, 23.604], [4.044, 0.495, 19.325], [4.079, 5.9, 23.175], [8.085, 2.399, 21.604], [5.621, 0.891, 18.152], [1.42, 0.65, 22.073], [6.914, 4.072, 19.958], [7.144, 9.495, 16.194], [7.847, 8.56, 14.511], [8.4, 5.906, 19.498], [0.306, 9.4, 21.792], [8.081, 5.902, 21.604], [6.128, 7.71, 16.286], [9.462, 4.106, 19.81], [4.16, 4.172, 19.812], [1.415, 7.649, 22.069], [5.6, 4.17, 18.389], [3.01, 2.411, 19.468], [6.893, 7.544, 19.912], [2.789, 0.655, 23.548], [0.498, 0.822, 17.875], [10.482, 7.645, 23.602], [2.98, 5.931, 19.403], [5.225, 7.651, 23.606], [1.772, 5.6, 17.803], [9.59, 2.642, 17.649], [8.044, 0.651, 23.566], [5.718, 7.402, 18.158], [4.08, 2.4, 23.177], [1.602, 0.768, 19.928], [2.828, 5.897, 21.586], [4.44, 5.774, 17.89], [1.417, 4.148, 22.07], [2.834, 9.411, 21.587], [4.028, 7.902, 19.144], [5.56, 9.403, 21.796], [8.301, 2.362, 19.454], [6.992, 5.762, 18.012], [2.786, 4.152, 23.543], [9.337, 2.396, 23.187], [0.3, 5.897, 21.787], [6.451, 9.455, 18.259], [8.04, 7.651, 23.561], [6.671, 4.151, 22.086], [10.482, 4.147, 23.605], [6.972, 2.545, 17.855], [2.833, 2.398, 21.586], [9.357, 0.503, 19.116], [2.786, 7.652, 23.538], [1.493, 9.546, 17.967], [8.234, 9.251, 19.366], [2.123, 2.634, 14.698], [9.335, 5.896, 23.186], [6.911, 0.832, 19.909], [8.039, 4.15, 23.56], [8.089, 9.408, 21.605], [0.358, 4.178, 18.345], [10.487, 0.648, 23.607], [1.687, 7.572, 19.938], [6.675, 0.652, 22.09], [4.404, 2.562, 17.888], [5.56, 2.401, 21.797], [6.67, 7.652, 22.087], [9.417, 7.648, 19.649], [0.369, 7.591, 17.856], [6.518, 2.5, 14.649], [10.189, 2.831, 11.455], [8.066, 0.711, 15.796], [4.266, 1.798, 14.737], [7.469, 4.634, 15.289], [8.152, 6.569, 15.956], [5.427, 0.234, 16.294], [8.277, 2.665, 15.866], [8.686, 8.714, 17.363], [9.629, 2.662, 14.507], [1.651, 2.524, 17.949], [7.437, 0.904, 13.299], [1.486, 8.206, 12.383], [0.018, 7.659, 10.453], [2.725, 4.778, 15.62], [0.678, 1.411, 14.193], [10.043, 7.415, 13.814]]}, "structure_after_r2SCAN": {"cell_angstrom": [10.5, 10.5, 29.0], "elements": "O O O Si O Si O Si O O O Si Si O Si O Si O O Si O O O Si Si O O O Si Si O Si O Si O Si O Si O Si O O Si O Si O O O O Si O O O O O O O O O O Si O Si O Si O O O O O Si O Hf Hf O Hf O O O O O O Hf O Hf Hf O Hf O Hf O O O O O Hf Hf Hf O O Hf O Hf O O O O Hf Hf O O O Hf O O O Hf O O Hf O O O Hf O O O O O O Hf O Hf O O O Hf O O Hf O O Hf O Ca O O O Ca O Ca O Zr O O O Ca O Ca Ca Zr O", "tags": "111010011010001111101001000000111001010101100100101101010011110010001110222112122122121111221112111212121121212122121122212221212111212212121221111111111111111111", "positions_angstrom": [[2.256, 6.014, 10.002], [4.907, 1.115, 12.553], [4.64, 0.237, 9.982], [3.048, 6.274, 8.623], [5.406, 5.72, 10.217], [3.704, 4.766, 6.157], [3.866, 1.414, 7.668], [4.855, -0.095, 11.562], [0.953, 1.452, 9.463], [5.513, 8.206, 5.543], [7.606, 2.797, 12.272], [8.765, 9.824, 6.475], [5.03, 0.634, 8.484], [2.208, 0.648, 5.719], [2.187, 9.564, 11.863], [6.346, 9.691, 11.818], [5.618, 7.026, 9.19], [8.43, 8.045, 11.876], [8.47, 1.688, 9.994], [8.962, 6.721, 6.666], [1.894, 6.589, 14.571], [8.94, 5.704, 7.946], [10.147, 10.12, 5.631], [1.015, 6.978, 13.35], [7.987, 1.631, 8.462], [7.657, 6.452, 5.696], [0.04, 3.918, 9.103], [5.44, 9.821, 7.593], [5.764, 9.775, 5.986], [8.961, 4.293, 8.743], [3.78, 9.251, 11.961], [6.835, 8.176, 11.549], [1.921, 9.656, 10.257], [3.611, 1.467, 6.067], [2.461, 5.691, 5.554], [5.183, 5.699, 11.883], [8.666, 0.412, 7.665], [0.706, 2.876, 10.188], [1.766, 6.825, 7.801], [0.77, 10.316, 9.284], [6.324, 6.992, 7.74], [8.274, 4.328, 10.199], [5.974, 4.023, 14.434], [6.371, 1.542, 8.535], [6.106, 6.777, 6.134], [9.482, 10.181, 13.19], [8.414, 3.063, 7.813], [5.112, 5.533, 5.731], [9.948, 9.582, 9.744], [1.471, 6.856, 6.192], [6.634, 7.996, 9.959], [1.802, 0.317, 12.764], [4.819, 0.511, 5.391], [0.936, 5.734, 12.205], [8.879, 8.308, 7.071], [5.764, 4.639, 12.939], [3.632, 4.993, 7.778], [3.628, 3.132, 5.745], [3.581, 5.471, 12.119], [2.023, 3.594, 10.858], [9.002, 8.685, 13.354], [5.878, 7.112, 12.312], [1.202, 9.896, 6.137], [1.726, 8.403, 5.658], [8.56, 2.922, 11.082], [1.096, 9.805, 7.742], [4.09, 7.516, 8.821], [7.354, 10.024, 5.659], [9.172, 5.584, 17.473], [4.768, 4.26, 15.499], [2.203, 5.13, 11.356], [10.402, 6.494, 5.925], [3.611, 9.32, 22.868], [8.868, 9.315, 22.88], [4.758, 0.567, 23.302], [2.288, 9.311, 19.218], [1.228, 4.105, 19.675], [-0.168, 2.315, 21.484], [0.333, 0.563, 15.752], [5.083, 5.819, 21.483], [4.754, 4.07, 23.297], [3.604, 0.406, 19.013], [3.607, 5.817, 22.867], [7.614, 2.316, 21.297], [5.21, 0.802, 17.874], [0.949, 0.567, 21.766], [6.447, 3.997, 19.588], [6.818, 9.425, 15.92], [7.696, 8.507, 14.295], [7.923, 5.797, 19.201], [-0.166, 9.317, 21.485], [7.609, 5.819, 21.296], [5.773, 7.667, 15.943], [9.019, 4.026, 19.552], [3.732, 4.102, 19.39], [0.944, 7.566, 21.762], [5.156, 4.102, 17.886], [2.608, 2.343, 19.158], [6.426, 7.45, 19.599], [2.318, 0.572, 23.241], [0.096, 0.734, 17.675], [10.011, 7.562, 23.295], [2.561, 5.868, 19.102], [4.753, 7.568, 23.299], [1.342, 5.514, 17.527], [9.197, 2.524, 17.452], [7.572, 0.568, 23.259], [5.289, 7.347, 17.812], [3.608, 2.317, 22.87], [1.155, 0.688, 19.619], [2.357, 5.814, 21.278], [3.979, 5.757, 17.559], [0.945, 4.065, 21.763], [2.362, 9.328, 21.28], [3.606, 7.852, 18.823], [5.089, 9.32, 21.488], [7.831, 2.3, 19.18], [6.557, 5.718, 17.664], [2.314, 4.068, 23.236], [8.866, 2.313, 22.88], [-0.171, 5.814, 21.48], [6.082, 9.38, 17.957], [7.568, 7.568, 23.253], [6.199, 4.068, 21.779], [10.011, 4.064, 23.298], [6.577, 2.43, 17.526], [2.361, 2.315, 21.279], [8.895, 0.404, 18.852], [2.315, 7.569, 23.231], [1.039, 9.439, 17.706], [7.82, 9.14, 19.106], [1.994, 2.674, 14.515], [8.863, 5.813, 22.879], [6.433, 0.773, 19.624], [7.568, 4.066, 23.253], [7.618, 9.325, 21.297], [-0.065, 4.102, 18.102], [10.015, 0.564, 23.3], [1.254, 7.488, 19.639], [6.203, 0.568, 21.782], [3.977, 2.432, 17.554], [5.088, 2.318, 21.489], [6.198, 7.568, 21.78], [8.968, 7.533, 19.404], [-0.06, 7.499, 17.623], [6.204, 2.418, 14.521], [10.176, 2.806, 11.455], [7.798, 0.598, 15.46], [4.009, 1.582, 14.526], [7.382, 4.502, 15.095], [7.822, 6.514, 15.733], [5.096, 0.136, 16.003], [8.053, 2.547, 15.666], [8.32, 8.609, 17.104], [9.48, 2.654, 14.39], [1.234, 2.464, 17.688], [7.28, 0.897, 13.12], [1.383, 8.188, 12.28], [-0.107, 7.641, 10.371], [2.564, 4.75, 15.551], [0.538, 1.445, 14.03], [10.006, 7.454, 13.832]]}, "run_times": ["melt and quench of 2 cells with the learned potential PET-MAD, 64 runs (162 atoms): 1,955 to 5,903 s each on 4 vCPUs (AMD EPYC, Intel Xeon).", "r²SCAN relaxation, 127 runs (162 atoms): 81 to 926 s each on 16 vCPUs (AMD EPYC, Intel Xeon).", "HSE06 single point, 4 runs (162 atoms): 489 to 983 s each on 16 vCPUs (AMD EPYC, Intel Xeon)."]}